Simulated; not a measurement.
{"formula": "CdZnS2", "space_group": "P-4m2", "property": "refractive index and optical absorption", "method": {"name": "r²SCAN by independent particles, moved to HSE06's gap, without excitons, local fields, phonons or spin–orbit coupling", "program": "dft", "known_error": "In our tests on 54 crystals with direct gaps over 1.2 eV, it missed the refractive index measured below the gap by 3% on average, while Abbe numbers were about a quarter too high, and absorption near the edge was often only half the measured."}, "notes": ["The onsets share the error of HSE06's gap. In our tests on 150 semiconductors to which it gave 1 to 4 eV, HSE06 missed the measured gap by 0.3 eV on average, and was up to about 1 eV too narrow in ionic ones.", "The remaining notes are on the crystal's structure and ground state.", "The gap in r²SCAN is typically 20 to 30% too narrow, by our tests."], "values": {"refractive_index_at_long_wavelengths": 2.3, "electronic_permittivity": 5.27, "refractive_index_at_589_nm": 2.43, "refractive_index_at_589_nm_by_polarisation": {"across c": 2.42, "along c": 2.44}, "birefringence_at_long_wavelengths": 0.019, "birefringence_at_589_nm": 0.014, "abbe_number": null, "onset_of_direct_absorption_at_1_per_μm_eV": 2.58, "onset_above_band_gap_eV": 0.04, "onset_of_direct_absorption_at_10_per_μm_eV": 3.8, "direct_absorption_at_589_nm_per_μm": 0, "efficiency_of_an_ideal_solar_cell_0.5_μm_thick_by_direct_absorption_percent": 10.6}, "structure": {"cell": {"a": 3.953, "c": 5.709}, "sites": [["Cd", "1a", 0, 0, 0], ["Zn", "1c", 0.5, 0.5, 0.5], ["S", "2g", 0, 0.5, 0.276]], "relaxed_in": "r²SCAN", "starting_structure": "a calculated one from the Materials Project"}, "ground_state": {"method": "r²SCAN", "program": "dft", "energy_above_hull_meV_per_atom": 20, "magnetic_order": "none"}, "notes_on_the_results": {"notes": ["Every transition is moved up by 0.62 eV, which makes the least direct gap 2.54 eV, as in HSE06. That is also its band gap.", "The transition across r²SCAN's least direct gap, at Γ, is allowed: its Kane energy 2|p|²/m is 6.1 eV, as a mean over polarisations (9.2 across c and 0.00 along c). That is summed over the 2 transitions within about 0.03 eV of the lowest.", "Some polarisation reaches 1 per μm at 2.56 eV, and at 2.73 eV all of them do, a spread of 0.16 eV. By axis, it is first reached at 2.56 eV across c and 2.73 eV along c.", "Up to 10 eV, the mean ε₂, smoothed, has peaks of 11 at 6.9 eV and 8.4 at 8.3 eV.", "The mean index rises by 0.1737 from 656 to 486 nm, for an Abbe number of 8.2, which doesn't count, since the crystal absorbs at or near those wavelengths.", "Sunlight (AM1.5G) offers 5.7 mA/cm² above the band gap of 2.54 eV, of which a film 500 nm thick on a mirror, with no reflection at its front, absorbs 5.1. With only the radiative loss of a perfect absorber with that gap, a film's efficiency would be 10.6%.", "The remaining notes are on the crystal's structure and ground state.", "Another structure of this formula, one built by analogy in space group I-42d, lies 12 meV per atom below the crystal."]}, "run_times": {"this_property": ["HSE06 single point (4 atoms, 108 k-points): 6 s on 16 vCPUs (AMD EPYC).", "r²SCAN single point with independent-particle optics, 2 runs (4 atoms, 245 k-points): 9 s (1 k-point for the optics, 8 empty bands) and 43 s (18 empty bands) on 4 vCPUs (AMD EPYC).", "Together these used 5.1 vCPU-minutes."]}}